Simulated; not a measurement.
{"formula": "Ti2NbSnN", "space_group": "Cmcm", "property": "plasma frequency and Fermi velocity", "method": {"name": "r²SCAN", "program": "The DFT code and BoltzTraP2 26.3.1", "known_error": "In our tests on 28 metals, its plasma frequencies missed the measured ones by 13% in the median and were mostly too high, most of all in the magnets Fe and FeSn, at 1.7 and 2.6 times the measured."}, "notes": ["BoltzTraP2 interpolated the bands from 264 irreducible k-points. The sums over the Fermi surface are at 300 K, without spin–orbit coupling. The plasma frequency is Drude's, unscreened. All electrons are taken to have one mean free path λ, which isn't calculated. Correlations that make electrons heavier are left out."], "structure": {"cell": {"a": 3.134, "b": 11.207, "c": 8.677}, "sites": [["Ti", "8f", 0, 0.3816, 0.028], ["Nb", "4c", 0, 0.0279, 0.25], ["Sn", "4c", 0, 0.749, 0.25], ["N", "4a", 0, 0, 0]], "relaxed_in": "r²SCAN", "starting_structure": "a calculated one, made by putting other elements into a structure from the Materials Project or the Crystallography Open Database and relaxing it with the learned potential PET-OMat"}, "values": {"plasma_frequency_eV": 3.37, "rms_fermi_velocity_1e5_m_per_s": 3.41, "resistivity_times_mean_free_path_1e-16_ohm_m2": 16.0, "lowest_plasma_frequency_eV": 2.93, "highest_plasma_frequency_eV": 3.63, "resistivity_times_mean_free_path_along_best_axis_1e-16_ohm_m2": 14.3, "resistivity_times_mean_free_path_along_worst_axis_1e-16_ohm_m2": 20.6}, "ground_state": {"method": "r²SCAN", "program": "dft", "energy_above_hull_meV_per_atom": 53, "magnetic_order": "none"}, "notes_on_the_results": {"notes": ["The plasma frequency is 3.63 eV along c, 3.52 along a and 2.93 along b, with a root mean square of 3.37. On their own k-mesh, these sums have 0.57 states per eV and atom at the Fermi level.", "The resistivity times λ is 14.3 × 10⁻¹⁶ Ω m² along a, 14.4 along c and 20.6 along b, with a harmonic mean of 16.0."]}, "run_times": {"this_property": ["r²SCAN single point with band energies, 3 runs (10 atoms, 324 k-points): from 8 s (bands at 114 k-points) to 19 s (bands at 320 k-points) on 16 vCPUs (AMD EPYC), summing to 40 s.", "BoltzTraP2, band interpolation and Boltzmann transport, 2 runs (10 atoms, 9 bands): 4 s (114 irreducible k-points) and 4 s (264 irreducible k-points) on 4 vCPUs (AMD EPYC).", "Together these used 11 vCPU-minutes."]}}